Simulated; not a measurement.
{"formula": "CuRhAsO6", "space_group": "Cc", "property": "altermagnetism and spin splitting", "method": {"name": "r²SCAN+U (U = 3 eV on Cu)", "program": "dft", "known_error": "Its classing of a given order agreed with a second analysis for all 137 antiferromagnets in our tests, and r²SCAN overstated the largest splitting by 40% in the one metal that we set against photoemission (Yang et al., arXiv:2405.12575)."}, "notes": ["These values belong to the calculated collinear order, which may well not be the real one, and another order would have others.", "In the calculated order, spins are opposed in all of the Cu–Rh pairs at 3.45 Å and in none at 3.47 Å. The real crystal's pattern can be another.", "The remaining notes are on the crystal's structure and ground state.", "r²SCAN+U can choose the wrong magnetic order, or give one to a crystal that really has none.", "Where Cu is beyond divalent, the gap and the moments can be false: r²SCAN with a U gave both to LaCuO₃, whose films are paramagnetic metals (Wang et al., arXiv:2504.07369, 2025).", "With a U, an order of the d orbitals can distort a crystal far more than it really does."], "caution": "The crystal's structure or ground state is in some doubt; see the notes after the results.", "structure": {"cell": {"a": 5.064, "b": 8.394, "c": 8.772, "beta": 95.66}, "sites": [["Cu", "4a", 0, 0.0003, 0], ["Rh", "4a", 0.0012, 0.3373, 0.7512], ["As", "4a", 0.0008, 0.327, 0.2508], ["O", "4a", 0.123, 0.4898, 0.1359], ["O", "4a", 0.1496, 0.1769, 0.1342], ["O", "4a", 0.1766, 0.1716, 0.6367], ["O", "4a", 0.3227, 0.3263, 0.3667], ["O", "4a", 0.3495, 0.3229, 0.8684], ["O", "4a", 0.3768, 0.0111, 0.8656]], "relaxed_in": "r²SCAN+U (U = 3 eV on Cu)", "starting_structure": "a calculated one from the Alexandria database"}, "values": {"is_altermagnet": true, "largest_spin_moment_within_a_sphere_μB": 0.74, "wave_type": "d", "mean_splitting_in_the_top_1_eV_of_filled_states_eV": 0.035, "mean_splitting_in_the_bottom_1_eV_of_empty_states_eV": 0.046, "largest_splitting_in_those_filled_states_eV": 0.163, "is_clearly_below_other_sorts_of_order": null}, "ground_state": {"method": "r²SCAN+U", "program": "dft", "energy_above_hull_meV_per_atom": 106, "magnetic_order": "antiferromagnetic"}, "notes_on_the_results": {"notes": ["It is an altermagnet, of d-wave type. No translation or inversion takes one spin's atoms to the other's, but a glide reflection does. So the two spins' bands are split, with a sign that changes across two surfaces through Γ. Of the orders that were searched, the best that isn't an altermagnet lies 1.5 meV per Cu or Rh atom higher. An order that alternates from cell to cell is no altermagnet. For each of the 5 distinct ways to double the cell, the one that is most like this order was also run, with no atom moved from this order's own relaxed structure. The lowest of those, which alternates across the (001) planes, lies 1.3 meV per Cu or Rh atom higher. The energy that is given for the best other order counts the lowest of the doubled cells too.", "The splittings leave out spin–orbit coupling, and are between each band and the same band of the other spin at its k-point. A mean splitting is over a mesh of 1,009 k-points that is skewed to keep off the planes where symmetry allows no splitting. The largest splitting found in the top 1 eV of the filled states is 0.16 eV, between −1.15 and −0.98 eV from the valence top, at a point near k = (0.25, 0.59, −0.05). Bands are paired in order of energy, which understates a splitting where they cross. Here k is in the reciprocal axes of the conventional cell.", "Its class and wave type belong to the distorted crystal, and can be others in space group P-31c, with which the relaxation began.", "The remaining notes are on the crystal's structure and ground state.", "The crystal's structure is within 0.1 Å of space group C2/c.", "The crystal's relaxation began in space group P-31c with 18 atoms in the primitive cell, and didn't keep that symmetry.", "The crystal has moments on Rh, which has no U, and in our tests on such compounds so narrow a gap in r²SCAN+U was typically a seventh of HSE06's.", "The ground state leaves out spin–orbit coupling, which is strong on Rh, and can change or remove the moments, and with them the order and any gap."]}, "run_times": {"this_property": ["r²SCAN+U single point with band energies (18 atoms, 216 k-points, bands at 504 k-points, spin-polarised): 1.9 min on 16 vCPUs (AMD EPYC).", "r²SCAN+U single point, 6 runs (spin-polarised): from 26 s (18 atoms, 128 k-points) to 54 s (36 atoms, 64 k-points) on 16 vCPUs (AMD EPYC), summing to 4.5 min.", "Together these used 1.7 vCPU-hours."]}}